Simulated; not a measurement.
{"formula": "RhPt2Au", "space_group": "P4/mmm", "property": "relaxed structure and formation energy", "method": {"name": "r²SCAN", "program": "dft", "known_error": "On alloys and other crystals with few anions or none in our tests, it missed measured formation enthalpies by 0.05 eV per atom and volumes by 1.5% on average. Its competing phases and elements may have used any of our builds. Put on one zero, their energies agreed within 0.13 meV per atom in nine of ten, but about one magnetic run in fifty ended in another state."}, "notes": ["A learned potential took the relaxation's first steps, and DFT finished it. No distortion of lower symmetry was looked for, except any that an order of spins or orbitals brings, so the crystal may be unstable against one.", "The values with spin–orbit coupling rest on a further run, with no atom moved and the spins started along c. All the others leave it out.", "The hull is built from a list of measured and predicted phases of these elements, in the same method. Most of those were relaxed by a learned potential and then loosely by DFT, which in a few left the potential's cell as it was.", "In our tests the cohesive energies of 22 transition metals missed by 0.4 eV per atom on average, and a compound carries its elements' errors in proportion.", "The states at the Fermi level are averaged over about 0.1 eV.", "The formation energy is relative to fcc Rh, fcc Pt and fcc Au.", "Our list of phases has no other structure of this formula, so none was compared.", "The magnetic orders were compared without spin–orbit coupling, which is strong on Rh, and can change which is lowest.", "r²SCAN can give a metal moments that are too large, or that the real one lacks, and can choose the wrong order."], "structure": {"cell": {"a": 2.787, "c": 8.013}, "sites": [["Rh", "1a", 0, 0, 0], ["Pt", "2h", 0.5, 0.5, 0.2354], ["Au", "1b", 0, 0, 0.5]], "relaxed_in": "r²SCAN", "before_relaxation": {"source": "a calculated one from the Alexandria database", "space_group": "P4/mmm", "cell": {"a": 2.81, "c": 8.058}, "sites": [["Rh", "1a", 0, 0, 0], ["Pt", "2h", 0.5, 0.5, 0.2345], ["Au", "1b", 0, 0, 0.5]]}}, "values": {"formation_energy_eV_per_atom": 0.014, "energy_above_hull_meV_per_atom": 35, "cohesive_energy_eV_per_atom": 5.04, "band_gap_eV": 0.0, "states_at_fermi_level_per_eV_per_atom": 0.78, "unenhanced_sommerfeld_coefficient_mJ_per_K2_per_mol_of_atoms": 1.83, "density_g_per_cm3": 18.41, "volume_Å3_per_atom": 15.56, "magnetic_order": "ferromagnetic", "kind_of_order_is_decided_in_this_method": true, "net_moment_μB_per_formula_unit": 1.93, "formation_energy_with_spin_orbit_eV_per_atom": 0.012, "band_gap_with_spin_orbit_eV": 0.0, "states_at_fermi_level_with_spin_orbit_per_eV_per_atom": 0.92, "dimensions_of_bonding": 3, "is_polar": false, "nearest_neighbours_Å": {"Rh–Pt": 2.73, "Au–Au": 2.79}, "neighbours": {"Rh": "8 Pt at 2.73 Å and 4 Rh at 2.79 Å [cuboctahedron]", "Pt": "4 Rh at 2.73 Å, 4 Pt at 2.79 Å and 4 Au at 2.89 Å [cuboctahedron]", "Au": "4 Au at 2.79 Å and 8 Pt at 2.89 Å [cuboctahedron]"}, "lowest_mixture_of_other_formulas": [{"formula": "RhPt2", "space_group": "Immm", "share_of_atoms": 0.75, "formation_energy_eV_per_atom": -0.028, "structure_is_from": "Alexandria"}, {"formula": "Au", "share_of_atoms": 0.25}], "energy_above_that_mixture_meV_per_atom": 35}, "run_times": {"relaxation_and_ground_state": ["The learned potential PET-MAD, first guess at the structure, which DFT may not use (4 atoms): 13 s on 4 vCPUs (Intel Xeon).", "r²SCAN single point, 10 runs: from 4 s (4 atoms, 726 k-points, light settings) to 27 s (8 atoms, 392 k-points, spin-polarised, light settings) on 4 vCPUs, summing to 2.3 min.", "r²SCAN single point, 5 runs (spin-polarised): from 10 s (16 atoms, 196 k-points, light settings) to 73 s (16 atoms, 256 k-points, light settings) on 16 vCPUs, summing to 2.6 min.", "r²SCAN relaxation (4 atoms, 588 k-points, spin-polarised, 5 steps): 8 s on 4 vCPUs (AMD EPYC).", "r²SCAN relaxation, 2 runs (4 atoms, spin-polarised, 5 steps): 22 s (4,624 k-points) and 28 s (3,380 k-points) on 16 vCPUs (Intel Xeon).", "r²SCAN single point, 4 runs (8 atoms, spin-polarised, light settings): from 39 s (400 k-points) to 3.1 min (384 k-points) on 4 vCPUs, summing to 5.2 min.", "r²SCAN single point (16 atoms, 250 k-points, spin-polarised, light settings): 63 s on 16 vCPUs (Intel Xeon).", "r²SCAN single point with band energies (4 atoms, 4,624 k-points, bands at 313 k-points, spin-polarised): 22 s on 16 vCPUs (Intel Xeon).", "r²SCAN single point with density of states (4 atoms, 2,250 k-points, spin-polarised): 34 s on 4 vCPUs (Intel Xeon).", "r²SCAN+SOC single point with density of states (4 atoms, 2,250 k-points): 14 s on 16 vCPUs (AMD EPYC).", "Together these used 1.9 vCPU-hours."]}}